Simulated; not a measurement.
{"formula": "SrEuF4", "space_group": "P4/mmm", "property": "effective masses", "method": {"name": "r²SCAN without spin–orbit coupling or phonons, as the bare bands' conductivity masses, averaged over each edge's carriers at 300 K", "program": "The DFT code and BoltzTraP2 26.3.1", "known_error": "We have no test on magnets or on bands as narrow as its holes', whose masses depend strongly on the functional, and whose real carriers often hop as small polarons."}, "notes": ["A carrier's mass is the harmonic mean over directions.", "The distance to the next band is the least at one k-point, among the states within 0.1 eV of the edge.", "A density-of-states mass is that of one band with both spins which would hold as many carriers.", "Spin–orbit coupling on its heavy atoms can change the masses markedly.", "The moments are held in their order, which a real crystal may have lost at 300 K. Another order, even of nearly the same energy, can halve or double a heavy mass.", "Values are capped at 50 mₑ. A heavier mass is only rough, and the interpolation's noise can make it far too light.", "r²SCAN puts europium's filled 4f states too high, so the holes here may be theirs where a real crystal's aren't.", "The remaining notes are on the crystal's structure and ground state.", "r²SCAN can make the volume of a compound of divalent Eu 5% too small.", "r²SCAN puts europium's filled 4f states too high, so the real gap may be much wider than r²SCAN's.", "r²SCAN can choose the wrong magnetic order, or give one to a crystal that really has none."], "caution": "Some of these results are doubtful; see the notes after them.", "values": {"electron_mass_mₑ": 0.52, "electron_density_of_states_mass_mₑ": 0.32, "effective_density_of_conduction_states_at_300_K_per_cm3": 4.6e+18, "conduction_bottom_at": "Γ", "distance_to_the_next_conduction_band_of_its_spin_eV": 0.92, "distance_to_the_conduction_bottom_of_the_other_spin_eV": 0.27, "hole_mass_mₑ": "over 50", "hole_masses_by_direction_mₑ": {"in the ab plane": "over 50", "along c": "over 50"}, "hole_density_of_states_mass_mₑ": 25, "effective_density_of_valence_states_at_300_K_per_cm3": 3.2e+21, "valence_top_at": "M", "distance_to_the_next_valence_band_of_its_spin_eV": 0.04, "distance_to_the_valence_top_of_the_other_spin_eV": "over 3"}, "structure": {"cell": {"a": 4.1, "c": 5.802}, "sites": [["Sr", "1a", 0, 0, 0], ["Eu", "1d", 0.5, 0.5, 0.5], ["F", "4i", 0, 0.5, 0.249]], "relaxed_in": "r²SCAN", "starting_structure": "a calculated one, made by putting other elements into a structure from the Materials Project or the Crystallography Open Database and relaxing it with the learned potential PET-OMat"}, "ground_state": {"method": "r²SCAN", "program": "dft", "energy_above_hull_meV_per_atom": 1, "magnetic_order": "ferromagnetic", "kind_of_order_is_decided_in_this_method": false}, "notes_on_the_results": {"notes": ["Holes, whose edge lies at M: 99 mₑ in the ab plane and 670 along c, with a harmonic mean of 140. Their density-of-states mass, that of one band with both spins which would hold as many carriers as all their valleys do, is 25.5 mₑ. At the edge's own wavevector, the next band of its spin lies 0.14 eV lower. Among the states within 0.1 eV of the edge, that vertical distance falls to about 0.04 eV. The other spin's edge lies about 7.10 eV lower.", "The gap of these bands, 0.27 eV, is well under HSE06's, 2.59, so their edges may be other states than the real ones, or have other shapes.", "The remaining notes are on the crystal's structure and ground state.", "The magnetic order is undecided, since the lowest states are too close to rank with confidence.", "The gap depends on the order: in r²SCAN and on the same k-points, another state, with opposed spins and no net moment, has a gap that is 0.12 eV wider."]}, "run_times": {"this_property": ["r²SCAN single point with band energies, 3 runs (6 atoms, 392 k-points, spin-polarised): from 15 s (bands at 60 k-points) to 17 s (bands at 51 k-points) on 4 vCPUs (Intel Xeon), summing to 48 s.", "r²SCAN single point with band energies, 2 runs (6 atoms, 392 k-points, bands at 320 k-points, spin-polarised): 8 to 12 s each on 16 vCPUs (Intel Xeon).", "BoltzTraP2, band interpolation and Boltzmann transport (6 atoms, 9 bands, 130 irreducible k-points): 6 s on 4 vCPUs (AMD EPYC).", "Together these used 8.9 vCPU-minutes."]}}